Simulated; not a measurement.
{"formula": "K2CdPu3O12", "space_group": "P-1", "property": "magnetic ordering temperature, exchange couplings and magnons", "method": {"name": "r²SCAN+U (U = 1 eV on Pu) fit to collinear orders' energies, with a classical Monte Carlo", "program": "The DFT code and UppASD 6.0.2", "known_error": "Our tests had too few crystals with such spins to give its error."}, "notes": ["These values belong to the calculated collinear order, which may well not be the real one, and another order would have others.", "The couplings are from the energies of collinear orders, with the relaxed crystal held. 27 runs were made, in cells of up to 36 atoms. The k-meshes have 18 to 36 points.", "The Curie–Weiss temperature is much rougher than an ordering temperature, and can have the wrong sign where couplings compete.", "With a U the couplings and magnons may still be too strong. Classical spins order too low, which can hide that in the temperature.", "An element's sites are numbered as they come in the structure.", "The remaining notes are on the crystal's structure and ground state.", "With spin–orbit coupling a gap in r²SCAN+U is usually too narrow, so it needn't be nearer the real one than the gap without.", "r²SCAN+U can choose the wrong magnetic order, or give one to a crystal that really has none.", "With a U, an order of the f orbitals can distort a crystal far more than it really does."], "caution": "The crystal's structure or ground state is in some doubt; see the notes after the results.", "values": {"curie_temperature_K": null}, "structure": {"cell": {"a": 6.652, "b": 7.64, "c": 7.656, "alpha": 60.93, "beta": 67.04, "gamma": 65.96}, "sites": [["K", "2i", 0.4282, 0.3563, 0.2995], ["Cd", "1a", 0, 0, 0], ["Pu", "1b", 0, 0, 0.5], ["Pu", "1c", 0, 0.5, 0], ["Pu", "1d", 0.5, 0, 0], ["O", "2i", 0.073, 0.6449, 0.707], ["O", "2i", 0.12, 0.6668, 0.0263], ["O", "2i", 0.1892, 0.923, 0.2285], ["O", "2i", 0.2549, 0.0024, 0.5204], ["O", "2i", 0.3598, 0.0639, 0.8046], ["O", "2i", 0.3611, 0.2953, 0.9842]], "relaxed_in": "r²SCAN+U (U = 1 eV on Pu)", "starting_structure": "a calculated one from the Alexandria database"}, "ground_state": {"method": "r²SCAN+U", "program": "dft", "energy_above_hull_meV_per_atom": 84, "magnetic_order": "ferrimagnetic", "kind_of_order_is_decided_in_this_method": false}, "notes_on_the_results": {"notes": ["Because of the f moments of Pu, none of the figures below is given as a value.", "They are fitted to E = −Σ J e·e over pairs of unit vectors, so a positive J favours parallel spins. There are 16 couplings, out to 7.6 Å, which take in those of longer bonds. Of the couplings, 8 are too small to tell from none, and taken as none. The fit has no separate term for 3 bonds within that reach, the shortest at 7.66 Å, so their couplings are either missing or taken in by others. The fit misses the energies by 0.07 meV per spin, where those energies span 9.8 meV per spin. With only 7 of the couplings it misses by 0.13, so the others may be standing in for something else, and the results are rough. The spins are Pu1 2.0, Pu3 1.0 and Pu2 1.0 μB, by the orders' net moments. Spin–orbit coupling is left out, and the functional describes the f moments of Pu badly, so what follows may be far from the truth.", "The chief couplings in meV, each with the first atom's number of such neighbours and how their spins lie: Pu1–Pu2 +1.11 (2 at 3.88 Å, opposed), +0.19 (2 at 6.87 Å, opposed); Pu3–Pu2 −1.63 (2 at 3.91 Å, opposed); Pu1–Pu3 +5.50 (2 at 3.97 Å, parallel), −0.13 (2 at 5.97 Å, parallel), +0.08 (2 at 6.70 Å, parallel); Pu1–Pu1 +0.20 (2 at 7.64 Å, parallel); Pu3–Pu3 −0.28 (2 at 7.64 Å, parallel).", "All of one atom's couplings add up to: Pu1 +8.72, Pu3 +13.6, Pu2 +0.67 meV. In such a sum each counts as positive where it favours this order. In the model, parallel spins lie 0.45 meV per spin above this order, with the structure held.", "Cooled in UppASD, the model ends in a spiral or canted state, 0.22 meV per spin below this order. That gain is 5.5% of the cooled state's energy. In that state the Pu1–Pu3 pairs at 5.97 Å that are parallel in this order have a mean cosine of −0.98, and the Pu3–Pu3 pairs at 7.64 Å that are parallel in this order have a mean cosine of −1.00.", "In a classical Monte Carlo (UppASD) the cooled state orders at 13 K, against 45 K in mean field. That state isn't the collinear order that was calculated. The Curie–Weiss temperature is +31 K for these classical spins. In a ferrimagnet the Curie–Weiss temperature describes only the susceptibility far above the transition, and says little about the transition itself.", "With the same couplings, quantum spins that all had one S would have mean-field and Curie–Weiss temperatures (S + 1)/S times as large as these classical ones. But the model's moments differ in size, and if the real spins do too, no such factor holds.", "The remaining notes are on the crystal's structure and ground state.", "The crystal's relaxation began in space group R-3m with 18 atoms in the primitive cell, and didn't keep that symmetry.", "The ground state's moments on plutonium are the spins alone, without the orbital moments that spin–orbit coupling brings. The real moments on plutonium, and their order, may be quite different, or they may vanish.", "The magnetic order is undecided, since the lowest states are too close to rank with confidence.", "The gap depends on the order: in r²SCAN+U and on the same k-points, another state, with opposed spins and no net moment, has a gap that is 0.06 eV wider."]}, "run_times": {"this_property": ["r²SCAN+U single point, 27 runs (spin-polarised): from 26 s (18 atoms, 36 k-points) to 4.5 min (36 atoms, 18 k-points) on 16 vCPUs (Intel Xeon), summing to 58 min.", "UppASD, classical Heisenberg Monte Carlo temperature scan with the model's ground state (3 spins and 14 couplings per cell, supercells of some thousands of spins): 24 s on 16 vCPUs (Intel Xeon).", "Together these used 16 vCPU-hours."]}}